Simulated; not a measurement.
{"formula": "C2H12O4S", "space_group": "P2_1/c", "property": "band gap under pressure", "method": {"name": "r²SCAN+rVV10, from cells of slightly less and more volume with the shape and atoms relaxed, at 0 K", "program": "dft", "known_error": "In our tests of r²SCAN on nine mostly stiff crystals without moments, the gap's dE/d ln V was on average 1.0 eV from the measured one and its dE/dP 7 meV per GPa, though a soft crystal's error per GPa can be many times that."}, "notes": ["Its molecules, chains or layers are only weakly bound to one another, so the modulus, and any slope per GPa, is rough.", "The remaining notes are on the crystal's structure and ground state.", "In a crystal of molecules, the gap in r²SCAN+rVV10 was typically 35 to 45% narrower than by G₀W₀ in our tests."], "caution": "Some of these results are doubtful; see the notes after them.", "values": {"gap_slope_with_pressure_meV_per_GPa": -14.8, "gap_slope_with_log_volume_eV": 0.17, "least_direct_gap_slope_with_log_volume_eV": 0.15, "hydrostatic_bulk_modulus_GPa": 11.8}, "structure": {"cell": {"a": 9.753, "b": 6.903, "c": 9.69, "beta": 99.69}, "sites": [["C", "4e", 0.2162, 0.1176, 0.1237], ["C", "4e", 0.2507, 0.0272, 0.5165], ["H", "4e", 0.0684, 0.6687, 0.2354], ["H", "4e", 0.1124, 0.4956, 0.3386], ["H", "4e", 0.1455, 0.4999, 0.6388], ["H", "4e", 0.203, 0.6, 0.9613], ["H", "4e", 0.2707, 0.1717, 0.2238], ["H", "4e", 0.2902, 0.0715, 0.0574], ["H", "4e", 0.3029, 0.5136, 0.1209], ["H", "4e", 0.3082, 0.6779, 0.329], ["H", "4e", 0.3226, 0.0987, 0.458], ["H", "4e", 0.4446, 0.7407, 0.2681], ["H", "4e", 0.4572, 0.0522, 0.861], ["H", "4e", 0.4768, 0.7104, 0.5337], ["O", "4e", 0.0595, 0.2306, 0.8903], ["O", "4e", 0.1389, 0.6265, 0.314], ["O", "4e", 0.4107, 0.688, 0.3511], ["O", "4e", 0.4799, 0.1915, 0.8685], ["S", "4e", 0.1129, 0.1901, 0.5365]], "relaxed_in": "r²SCAN+rVV10", "starting_structure": "a measured one, of the deuterated compound, from the Crystallography Open Database"}, "ground_state": {"method": "r²SCAN+rVV10", "program": "dft", "energy_above_hull_meV_per_atom": 80, "band_gap_eV": 5.23, "magnetic_order": "none"}, "notes_on_the_results": {"notes": ["With 2% less and more volume (steps of 0.02 in ln V), and the shape and atoms relaxed, the pressure changes by +0.25 and −0.22 GPa, which is a bulk modulus of 11.8 GPa. Each 1% of volume changes a by 0.24%, b by 0.58% and c by 0.15%, and the angles too.", "The r²SCAN+rVV10 gap changes by −4 meV when squeezed and by +3 meV when stretched, so dE/d ln V is 0.17 eV and dE/dP is −14.8 meV per GPa.", "The least direct gap changes by −3 meV when squeezed and by +3 meV when stretched, so its dE/d ln V is 0.15 eV and its dE/dP is −12.8 meV per GPa.", "A slope of under 1 eV in the volume is within the method's error, so even its sign is unsure.", "The remaining notes are on the crystal's structure and ground state.", "Its volume ends 9% smaller than in the measured structure from which it began. The calculation leaves out thermal and zero-point expansion."]}, "run_times": {"this_property": ["r²SCAN+rVV10 relaxation in a fixed cell, 9 runs (76 atoms, 60 k-points): from 23 s (1 step) to 1.8 min (6 steps) on 16 vCPUs, summing to 11 min.", "r²SCAN+rVV10 single point with band energies, 3 runs (76 atoms, 18 k-points, bands at 29 k-points): 15 to 24 s each on 16 vCPUs (Intel Xeon), summing to 58 s.", "Together these used 3.2 vCPU-hours."]}}